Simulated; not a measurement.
{"formula": "LaAuAl3", "space_group": "I4mm", "property": "electron–phonon coupling and superconductivity", "method": {"name": "Harmonic phonons and their coupling to the electrons by linear response in r²SCAN, without spin–orbit coupling, and then the isotropic Eliashberg equations, with an assumed μ* of 0.13, the conventional value (arXiv:cond-mat/9604124), which we take at the phonons' root mean square energy", "program": "dft", "known_error": "In our tests on 39 superconductors it gave 0.3 to 5.5 times the measured transition temperature, and typically 1.3 times, on 20 its λ was typically 1.5 times the value inferred from experiment, and a few metals that hardly superconduct, or don't, got transitions of up to 12 K."}, "notes": ["The mesh of phonons stands for a supercell 12 Å wide. The electrons' smearing of 0.4 eV, with which the phonons were calculated, can hide a weak charge-density wave. For the sums over the Fermi surface, the phonons and their coupling were interpolated onto a much denser mesh.", "Spin–orbit coupling is left out, which may matter with Au.", "A transition temperature of zero means that none was found down to 0.1 K."], "caution": "Some of these results are doubtful; see the notes after them.", "structure": {"cell": {"a": 4.367, "c": 10.931}, "sites": [["La", "2a", 0, 0, 0], ["Au", "2a", 0, 0, 0.3607], ["Al", "2a", 0, 0, 0.5903], ["Al", "4b", 0, 0.5, 0.2386]], "relaxed_in": "r²SCAN", "starting_structure": "a calculated one from the Materials Project"}, "values": {"electron_phonon_coupling_lambda": 0.22, "lambda_by_the_element_that_moves": {"La": 0.05, "Au": 0.06, "Al": 0.11}, "three_lowest_branches_share_of_lambda_percent": 31, "most_strongly_coupled_share_of_the_zone_that_gives_half_of_lambda_percent": 41, "superconducting_temperature_K": 0.0, "superconducting_temperature_at_other_mu_star_K": {"0.10": 0, "0.16": 0}, "superconducting_temperature_anisotropic_K": 0.0, "sommerfeld_coefficient_with_phonon_enhancement_mJ_per_K2_per_mol_of_formula_units": 3.4, "states_of_both_spins_at_fermi_level_per_eV_per_atom": 0.24, "plasma_energy_eV": 4.2, "root_mean_square_fermi_speed_1e6_m_per_s": 0.76, "coupling_weighted_logarithmic_mean_phonon_energy_meV": 16, "coupling_weighted_root_mean_square_phonon_energy_meV": 22, "lambda_times_mean_square_phonon_energy_meV2": 110, "phonon_energy_below_which_half_of_lambda_lies_meV": 14, "highest_phonon_energy_meV": 43}, "measured": ["The measured Sommerfeld coefficient is 3.24 mJ/K² per mole of formula units, from the heat capacity, on a polycrystal (Adroja et al., arXiv:1501.00286, 2015).", "A measured coefficient includes the enhancement of the electrons' mass by phonons and by spin fluctuations.", "Measured: Sommerfeld coefficient 0.648 mJ/(K² mol of atoms) (from the heat capacity, on a polycrystal)."], "ground_state": {"method": "r²SCAN", "program": "dft", "energy_above_hull_meV_per_atom": 0, "magnetic_order": "none"}, "notes_on_the_results": {"notes": ["With an eighth of the points on the mesh for the Fermi surface, λ comes out 2% higher. The full mesh's density of states is within 3% of the converged one. The phonons' own mesh wasn't refined. At q = (0.5, 0, 0.5) in the reciprocal axes of the cell that is given, where a distortion would double the primitive cell, the phonons are merely interpolated, so an instability there could be missed."]}, "run_times": {"this_property": ["r²SCAN single point, 2 runs (5 atoms): 4 s (128 k-points) and 7 s (864 k-points) on 4 vCPUs.", "r²SCAN relaxation (5 atoms, 400 k-points, 2 steps): 6 s on 4 vCPUs (AMD EPYC 9R45).", "r²SCAN DFPT electron–phonon coupling with its ground state, Boltzmann resistivity and Eliashberg equations (5 atoms, 432 k-points, 16-point q-mesh, 8,192-point fine k- and q-mesh): 59 min on 16 vCPUs (Intel Xeon).", "Together these used 16 vCPU-hours."]}}